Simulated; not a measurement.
{"material": "amorphous SiO₂/largely crystalline HfO₂ with an oxide layer of 50% Mg and 50% Po, at 10.9×10¹⁴ cations/cm²", "family": "thinner and thicker dipole layers between amorphous silica and largely crystalline hafnia", "design": {"dopant": "Mg", "codopant": "Po", "share": 50, "cations": 12}, "added_cations_1e14_per_cm2": {"Mg": 5.44, "Po": 5.44}, "method": "Learned potentials made this structure. NEP89 quenched the two films, and PET-MAD relaxed them, and then, with every mass set to 25 u, melted the middle of the stack at 5000 K, held it at 3200 K for 4.5 ps, cooled it to 1400 K in 9 ps and then to 100 K, and relaxed it. r²SCAN at 500 eV (PAW, Γ point, dipole correction) then relaxed it for up to 12 steps, towards 0.12 eV/Å. Atoms tagged 0 stayed where the potentials put them, and those tagged 2 moved as one body. The undoped stacks' and crystalline oxides' values were calculated beforehand in the DFT code, with the same PAW files. A threshold shift is the vacuum step of a blank, which is the same stack with a layer of HfO₂, less this stack's. The blank's layer has as many cations as this one. What HSE06 adds to the blank is taken from a blank with eight. No cell was tested for whether bonds still join the silica to the hafnia.", "check_against_measurements": "At this dose the method failed its check. With La, Al and Y, mean shifts from the blank were 0.37 V off, where predicting no shift gives 0.29, though the three came out in the measured order. From the stack with no layer, which wasn't the check's zero, they were 0.20 V off. The measured values were interpolated or scaled from other doses, and the other elements and quantities are unchecked at this one. Measured with Mg alone, in other stacks: −0.2 V (Ritzenthaler et al., ICICDT 2015) and −0.5 V (Sato et al., VLSI Symposium 2008), both at unknown doses. No measured shift was compared for Po.", "limits": "There is no silicon channel, gate metal or fixed charge, and the layer was put at the interface by hand. The potentials have no explicit long-range electrostatics. PET-MAD's energies favour large dipoles more than r²SCAN's do, so it probably exaggerates differences between layers. The slab's free faces can set its gap. The melt's height is fixed by an assumed volume for each oxide, which the added thickness mostly repeats.", "note": "This is one small glass. Its step scatters from glass to glass by 0.6 to 1.2 V, depending on the layer, so only the mean of many is a prediction. A state's shares are as the DFT code divides it among the atoms, and another division would give other shares.", "zero_of_the_shifts": "The blank only adds HfO₂ to HfO₂, which should shift nothing, yet its vacuum step lies 0.41 ± 0.05 V from that of the stack with no layer, for an unknown cause. So the zero of these shifts is unsure by about that much, and those from the blank were mostly more negative than the measured ones.", "threshold_shift_of_all_cells_V": {"mean": -0.661, "standard_error": 0.072, "cells": 127, "mean_from_the_stack_with_no_layer": -0.252}, "r2SCAN": {"vacuum_step_hafnia_less_silica_eV": -0.502, "slab_gap_eV": 2.675, "highest_filled_state_shares": {"Si": 0.0, "O": 0.96, "Hf": 0.04, "Mg": 0.0, "Po": 0.0}, "lowest_empty_state_shares": {"Si": 0.01, "O": 0.49, "Hf": 0.04, "Mg": 0.01, "Po": 0.46}, "threshold_shift_V": -1.185, "largest_force_left_eV_per_angstrom": 0.081, "dopants": {"Mg": {"effective_coordination_number": 4.3, "oxygen_bond_angstrom": 2.021, "share_of_its_oxygens_on_Si": 0.36, "share_of_its_oxygens_on_Hf": 0.55}, "Po": {"effective_coordination_number": 3.38, "oxygen_bond_angstrom": 2.074, "share_of_its_oxygens_on_Si": 0.17, "share_of_its_oxygens_on_Hf": 0.56}}, "Si_O_Si_bridges": 42, "oxygens_on_one_Si": 12, "O_O_bonds": 0}, "structure_from_the_learned_potentials": {"cell_angstrom": [10.5, 10.5, 30.0], "elements": "Si O Si O O O O O O Si O O O O Si Si O Si O Si O O O O Si O Si Si O O Si O O Si Si Si O O O Si O Si O O O Si Si Si Si O O O O O O O O O O O Si Si O O Si O O Si O O O O Hf O O O O O O O O O O O Hf Hf Hf O Hf O O O O O Hf Hf O O Hf O Hf O O O Hf O O O O Hf Hf O O Hf O O O O Hf Hf O O Hf Hf O O Hf O O Hf O O O Hf Hf O O O Hf O Hf O Hf O Mg O Po Po Mg O O Mg O Po O O O Mg Mg O O O O O O O O O Po O Mg O Po Po", "tags": "111010101100101011100001100001100000100110101101111001101110001000011100111121222112111212221112212122221211222122212111211211122111122112212222111111111111111111111111111111", "positions_angstrom": [[6.731, 8.938, 10.864], [10.218, 0.925, 10.15], [2.53, 8.544, 11.688], [9.895, 1.526, 6.175], [1.263, 7.548, 15.166], [2.95, 8.216, 5.453], [3.036, 8.849, 10.139], [3.954, 6.67, 8.877], [10.061, 3.657, 11.757], [0.867, 3.859, 12.747], [7.539, 0.433, 5.406], [5.524, 9.154, 5.378], [1.508, 7.267, 11.665], [8.316, 4.594, 7.818], [5.173, 8.678, 13.252], [4.426, 3.384, 8.7], [2.268, 4.044, 11.889], [7.243, 4.51, 8.987], [1.999, 1.993, 10.505], [0.412, 2.685, 6.718], [1.203, 8.597, 7.364], [1.874, 0.763, 8.342], [1.94, 2.366, 6.301], [7.242, 5.951, 9.741], [8.108, 6.258, 11.07], [10.326, 4.081, 6.153], [7.068, 9.426, 5.848], [8.041, 10.284, 8.447], [0.317, 2.795, 8.346], [5.629, 8.423, 9.845], [2.936, 3.457, 17.698], [9.375, 7.399, 7.398], [2.1, 6.208, 6.947], [9.219, 7.242, 5.781], [4.06, 9.236, 6.107], [2.875, 1.327, 7.152], [9.927, 1.974, 16.127], [3.12, 4.274, 8.372], [8.546, 5.795, 5.456], [8.447, 3.568, 11.593], [7.727, 7.785, 11.433], [1.636, 7.568, 6.174], [7.947, 2.195, 12.27], [5.764, 4.244, 8.347], [7.857, 3.467, 10.07], [3.155, 2.776, 11.329], [8.265, 1.59, 6.283], [4.187, 8.256, 9.132], [0.565, 6.831, 10.436], [4.39, 3.154, 10.315], [7.662, 10.078, 10.067], [0.289, 7.352, 5.248], [3.415, 0.221, 6.108], [9.703, 6.139, 10.904], [1.683, 9.638, 12.524], [9.588, 9.929, 8.112], [6.022, 7.46, 13.887], [3.662, 1.833, 12.517], [2.799, 3.774, 16.107], [7.849, 1.303, 7.862], [10.303, 8.498, 8.161], [2.657, 5.803, 8.421], [1.398, 5.919, 9.422], [7.112, 9.356, 7.48], [8.732, 4.411, 6.274], [4.313, 8.902, 7.658], [8.168, 8.371, 5.246], [0.897, 1.613, 9.368], [0.953, 2.532, 13.679], [0.045, 8.18, 9.707], [4.19, 2.051, 7.798], [7.878, 3.098, 5.782], [4.227, 1.017, 18.85], [2.901, 6.418, 16.924], [9.856, 2.612, 18.975], [5.734, 6.015, 16.045], [0.833, 4.182, 24.753], [5.63, 3.53, 15.363], [4.334, 4.182, 24.753], [0.834, 9.431, 24.753], [9.586, 1.773, 22.744], [4.042, 5.317, 21.011], [9.494, 5.116, 18.905], [7.834, 9.43, 24.752], [6.278, 4.098, 17.23], [4.221, 6.421, 19.319], [6.043, 9.46, 20.749], [4.335, 9.431, 24.753], [2.703, 9.139, 20.72], [6.085, 9.748, 22.933], [6.083, 1.775, 22.744], [9.585, 9.748, 22.932], [7.998, 2.712, 20.762], [9.728, 0.196, 19.227], [0.934, 1.288, 19.53], [2.584, 8.28, 24.324], [4.331, 6.991, 24.691], [3.126, 2.222, 20.034], [9.585, 3.031, 24.326], [8.058, 5.423, 21.099], [4.335, 5.616, 23.223], [7.836, 4.182, 24.754], [7.837, 6.989, 24.694], [4.336, 1.741, 24.7], [9.496, 3.654, 17.265], [2.584, 4.5, 22.935], [4.414, 8.011, 20.598], [2.709, 4.644, 18.834], [9.585, 4.495, 22.931], [6.085, 3.031, 24.327], [9.585, 8.28, 24.324], [7.842, 10.383, 21.106], [0.834, 6.989, 24.697], [4.336, 0.369, 23.228], [2.579, 7.026, 22.74], [5.939, 5.488, 18.702], [0.835, 1.74, 24.699], [7.008, 0.405, 15.181], [8.022, 6.585, 19.495], [2.508, 3.923, 20.844], [2.586, 1.778, 22.745], [2.544, 0.774, 15.008], [9.532, 3.947, 20.687], [2.584, 3.033, 24.328], [0.881, 5.286, 21.022], [2.555, 10.277, 19.02], [1.998, 5.488, 15.238], [6.086, 4.498, 22.935], [6.085, 7.024, 22.741], [8.054, 1.358, 19.423], [7.465, 2.628, 17.886], [2.262, 7.581, 19.31], [0.783, 2.753, 20.921], [7.836, 0.366, 23.226], [0.834, 5.618, 23.223], [4.732, 8.019, 17.851], [6.108, 0.438, 19.287], [7.835, 1.739, 24.695], [0.836, 0.368, 23.227], [9.585, 0.195, 13.348], [7.837, 5.615, 23.224], [9.588, 7.024, 22.741], [6.084, 8.281, 24.323], [2.586, 9.752, 22.936], [0.222, 9.074, 13.853], [1.863, 2.201, 17.798], [5.576, 5.224, 14.118], [9.552, 6.905, 16.004], [1.376, 2.231, 15.666], [3.895, 8.11, 12.449], [0.964, 10.282, 21.094], [9.594, 9.411, 20.776], [0.258, 7.553, 17.61], [6.131, 8.062, 16.409], [7.812, 5.032, 12.14], [6.073, 9.575, 12.198], [6.816, 8.076, 19.708], [2.008, 0.979, 13.086], [8.993, 0.672, 11.496], [3.641, 5.544, 14.072], [9.209, 8.551, 14.979], [4.666, 9.518, 14.538], [7.911, 7.361, 17.345], [0.744, 5.155, 13.696], [0.442, 4.745, 16.443], [8.046, 4.675, 16.398], [4.525, 0.37, 16.946], [4.5, 2.933, 17.913], [8.509, 1.536, 14.518], [4.23, 10.497, 21.035], [0.528, 6.501, 19.427], [9.563, 7.648, 20.021], [2.167, 8.252, 17.12], [4.602, 1.044, 15.058]]}, "structure_after_r2SCAN": {"cell_angstrom": [10.5, 10.5, 30.0], "elements": "Si O Si O O O O O O Si O O O O Si Si O Si O Si O O O O Si O Si Si O O Si O O Si Si Si O O O Si O Si O O O Si Si Si Si O O O O O O O O O O O Si Si O O Si O O Si O O O O Hf O O O O O O O O O O O Hf Hf Hf O Hf O O O O O Hf Hf O O Hf O Hf O O O Hf O O O O Hf Hf O O Hf O O O O Hf Hf O O Hf Hf O O Hf O O Hf O O O Hf Hf O O O Hf O Hf O Hf O Mg O Po Po Mg O O Mg O Po O O O Mg Mg O O O O O O O O O Po O Mg O Po Po", "tags": "111010101100101011100001100001100000100110101101111001101110001000011100111121222112111212221112212122221211222122212111211211122111122112212222111111111111111111111111111111", "positions_angstrom": [[6.732, 8.946, 10.852], [10.218, 0.923, 10.144], [2.568, 8.584, 11.67], [9.895, 1.526, 6.175], [1.326, 7.634, 15.066], [2.95, 8.216, 5.453], [3.054, 8.874, 10.118], [3.954, 6.67, 8.877], [10.08, 3.684, 11.717], [0.881, 3.959, 12.7], [7.539, 0.433, 5.406], [5.524, 9.154, 5.378], [1.531, 7.32, 11.656], [8.316, 4.594, 7.818], [5.186, 8.763, 13.232], [4.426, 3.384, 8.7], [2.273, 4.095, 11.82], [7.242, 4.508, 8.979], [1.992, 2.0, 10.507], [0.412, 2.685, 6.718], [1.203, 8.597, 7.364], [1.874, 0.763, 8.342], [1.94, 2.366, 6.301], [7.261, 5.949, 9.736], [8.128, 6.264, 11.062], [10.326, 4.081, 6.153], [7.068, 9.426, 5.848], [8.041, 10.284, 8.447], [0.317, 2.795, 8.346], [5.636, 8.412, 9.841], [3.114, 3.573, 17.611], [9.375, 7.399, 7.398], [2.1, 6.208, 6.947], [9.219, 7.242, 5.781], [4.06, 9.236, 6.107], [2.875, 1.327, 7.152], [10.008, 1.988, 16.121], [3.12, 4.274, 8.372], [8.546, 5.795, 5.456], [8.469, 3.56, 11.561], [7.703, 7.778, 11.437], [1.636, 7.568, 6.174], [7.998, 2.199, 12.274], [5.764, 4.244, 8.347], [7.842, 3.455, 10.06], [3.147, 2.795, 11.316], [8.265, 1.59, 6.283], [4.198, 8.253, 9.124], [0.585, 6.858, 10.442], [4.397, 3.141, 10.31], [7.676, 10.066, 10.06], [0.289, 7.352, 5.248], [3.415, 0.221, 6.108], [9.724, 6.173, 10.93], [1.749, 9.691, 12.507], [9.588, 9.929, 8.112], [6.054, 7.581, 13.904], [3.632, 1.882, 12.536], [2.99, 3.9, 16.019], [7.849, 1.303, 7.862], [10.303, 8.498, 8.161], [2.657, 5.803, 8.421], [1.404, 5.935, 9.429], [7.112, 9.356, 7.48], [8.732, 4.411, 6.274], [4.313, 8.902, 7.658], [8.168, 8.371, 5.246], [0.897, 1.615, 9.365], [0.977, 2.673, 13.682], [0.044, 8.194, 9.708], [4.19, 2.051, 7.798], [7.878, 3.098, 5.782], [4.408, 1.1, 18.793], [3.018, 6.532, 16.743], [10.02, 2.696, 18.921], [5.849, 6.094, 15.967], [1.035, 4.264, 24.665], [5.796, 3.61, 15.231], [4.536, 4.265, 24.665], [1.036, 9.514, 24.666], [9.788, 1.855, 22.656], [4.255, 5.404, 20.93], [9.665, 5.207, 18.789], [8.036, 9.513, 24.665], [6.42, 4.167, 17.127], [4.456, 6.53, 19.279], [6.233, 9.539, 20.667], [4.537, 9.513, 24.665], [2.887, 9.245, 20.656], [6.287, 9.831, 22.846], [6.284, 1.858, 22.656], [9.787, 9.83, 22.845], [8.178, 2.775, 20.684], [9.924, 0.276, 19.138], [1.115, 1.39, 19.454], [2.785, 8.363, 24.236], [4.533, 7.073, 24.603], [3.312, 2.341, 19.925], [9.787, 3.114, 24.238], [8.254, 5.499, 21.005], [4.537, 5.698, 23.135], [8.038, 4.264, 24.666], [8.039, 7.072, 24.606], [4.538, 1.824, 24.612], [9.61, 3.716, 17.213], [2.786, 4.582, 22.847], [4.571, 8.116, 20.552], [2.931, 4.768, 18.74], [9.787, 4.578, 22.843], [6.287, 3.113, 24.239], [9.787, 8.362, 24.237], [8.034, 10.449, 21.001], [1.036, 7.072, 24.61], [4.538, 0.451, 23.14], [2.78, 7.109, 22.652], [6.111, 5.551, 18.59], [1.037, 1.823, 24.611], [7.132, 0.51, 15.146], [8.209, 6.672, 19.416], [2.694, 4.035, 20.767], [2.788, 1.861, 22.657], [2.557, 0.897, 15.015], [9.704, 4.016, 20.624], [2.786, 3.115, 24.24], [1.076, 5.382, 20.916], [2.724, 10.375, 18.937], [2.095, 5.585, 15.129], [6.288, 4.581, 22.847], [6.287, 7.106, 22.654], [8.233, 1.424, 19.345], [7.63, 2.737, 17.814], [2.443, 7.673, 19.196], [0.982, 2.851, 20.843], [8.038, 0.448, 23.138], [1.036, 5.7, 23.136], [4.873, 8.088, 17.738], [6.302, 0.499, 19.177], [8.036, 1.822, 24.608], [1.038, 0.45, 23.139], [9.742, 0.265, 13.38], [8.039, 5.697, 23.136], [9.79, 7.106, 22.654], [6.286, 8.363, 24.236], [2.788, 9.834, 22.848], [0.3, 9.039, 13.824], [2.005, 2.352, 17.72], [5.651, 5.313, 14.065], [9.683, 6.92, 15.937], [1.439, 2.419, 15.658], [3.934, 8.142, 12.426], [1.157, 10.389, 21.011], [9.797, 9.507, 20.71], [0.391, 7.648, 17.52], [6.293, 8.122, 16.337], [7.831, 5.023, 12.12], [6.087, 9.639, 12.162], [6.912, 8.094, 19.623], [1.948, 1.043, 13.102], [9.045, 0.662, 11.535], [3.719, 5.557, 13.941], [9.2, 8.455, 14.813], [4.651, 9.644, 14.473], [8.042, 7.425, 17.266], [0.767, 5.293, 13.596], [0.586, 4.692, 16.283], [8.193, 4.744, 16.276], [4.596, 0.43, 16.888], [4.67, 3.006, 17.788], [8.633, 1.616, 14.514], [4.42, 10.594, 20.923], [0.695, 6.6, 19.351], [9.725, 7.752, 19.936], [2.295, 8.329, 17.073], [4.582, 1.129, 15.027]]}, "run_times": ["melt and quench of 2 cells with the learned potential PET-MAD, 64 runs (174 atoms): 2,159 to 5,844 s each on 4 vCPUs (AMD EPYC, Intel Xeon).", "r²SCAN relaxation, 128 runs (174 atoms): 508 to 2,954 s each on 16 vCPUs (AMD EPYC, Intel Xeon).", "HSE06 single point, 4 runs (174 atoms): 959 to 1,443 s each on 16 vCPUs (AMD EPYC)."]}